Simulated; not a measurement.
{"formula": "CaSbS2F", "space_group": "P4/nmm", "property": "pair of antisites", "of": {"defect": "Ca and Sb on each other's sites", "charge": 0}, "method": {"name": "r²SCAN+rVV10 supercell, relaxed in a fixed cell", "program": "dft", "known_error": "It wasn't checked against measurement; in our tests larger cells changed it by up to 0.52 eV, and may change it by more where the two atoms aren't neighbours or leave their sites."}, "notes": ["Only the neutral defect was calculated, though in a crystal with a gap a charged one may cost less.", "The values leave out spin–orbit coupling."], "caution": "The crystal's structure or ground state is in some doubt; see the notes after the results.", "structure": {"origin_choice": 2, "cell": {"a": 3.861, "c": 13.556}, "sites": [["Ca", "2c", 0.25, 0.25, 0.0981], ["Sb", "2c", 0.25, 0.25, 0.6381], ["S", "2c", 0.25, 0.25, 0.3815], ["S", "2c", 0.25, 0.25, 0.8147], ["F", "2a", 0.75, 0.25, 0]], "relaxed_in": "r²SCAN+rVV10", "starting_structure": "a calculated one, made by putting other elements into a structure from the Materials Project or the Crystallography Open Database and relaxing it with the learned potential PET-OMat"}, "values": {"energy_to_exchange_two_nearby_atoms_eV": null}, "ground_state": {"method": "r²SCAN+rVV10", "program": "dft", "energy_above_hull_meV_per_atom": 4, "magnetic_order": "none"}, "notes_on_the_results": {"notes": ["Its energy isn't settled. The crystal itself has a lower form, into which the defect lets it relax. With both atoms back on their own sites, the supercell of 80 atoms relaxes to 4 meV per atom under the crystal, or 0.30 eV in all. There S has moved furthest, by 0.18 Å, and to within 0.1 Å the space group is Pm. In a supercell of 80 atoms that repeats every 10.9 Å, the calculation gave 1.42 eV for the exchange of Ca–Sb (4.50 Å). The swap is set against the supercell relaxed without it, which lies 0.30 eV under the undistorted crystal. A lone swap's energy in this crystal may be very different, so nothing here counts as a value. A learned potential (PET-OMat) gave DFT its first guess.", "The remaining notes are on the crystal's structure and ground state.", "In r²SCAN+rVV10, a gap as narrow as this crystal's is often half the real one, or less."]}, "run_times": {"this_property": ["The learned potential PET-OMat, relaxations of a supercell with an antisite pair (80 atoms, 1 defect position): 91 s on 16 vCPUs (AMD EPYC).", "r²SCAN+rVV10 relaxation in a fixed cell, 2 runs (80 atoms, 8 k-points, 6 steps): 48 to 49 s each on 16 vCPUs (AMD EPYC).", "r²SCAN+rVV10 single point, 4 runs (80 atoms): from 35 s (8 k-points, spin-polarised) to 91 s (36 k-points) on 16 vCPUs (AMD EPYC), summing to 4.5 min.", "r²SCAN+rVV10 single point (10 atoms, 288 k-points): 13 s on 4 vCPUs (AMD EPYC).", "Together these used 2.0 vCPU-hours.", "Its runs, timed or not, include those on the perfect crystal."]}}